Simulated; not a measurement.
{"formula": "MgHg3Te4", "space_group": "P-43m", "property": "point defect", "of": {"defect": "Li on Mg's site"}, "method": {"name": "DD-RSH-CAM supercell at one k-point, with the atoms held where r²SCAN+rVV10 left them after a search in PBEsol, and corrected for its size", "program": "VASP 6.6.1, with our DFT code for the band gap and the permittivities, and pydefect 0.10.1 for the correction", "known_error": "Four deep acceptors' levels were 0.4 to 1.2 eV deeper than measured."}, "notes": ["Those differ slightly, which adds to the error of any difference between the runs, and can by itself fail a check.", "This Li has no valence electron left to give once the defect's charge is −1, so at +1 the further holes are on the host's atoms. Only the nearest neighbours are listed, so longer bonds may be left out.", "The remaining notes are on the crystal's structure and ground state.", "The ground state's two gaps alone don't show whether spin–orbit coupling has inverted the bands.", "With spin–orbit coupling a gap in r²SCAN+rVV10 is usually too narrow, unless the bands are inverted, so it needn't be nearer the real one than the gap without."], "caution": "Some of these results are doubtful; see the notes after them.", "structure": {"cell": {"a": 6.504}, "sites": [["Mg", "1a", 0, 0, 0], ["Hg", "3c", 0, 0.5, 0.5], ["Te", "4e", 0.2473, 0.2473, 0.2473]], "relaxed_in": "r²SCAN+rVV10", "starting_structure": "a calculated one, made by putting other elements into a structure from the Materials Project or the Crystallography Open Database and relaxing it with the learned potential PET-OMat"}, "values": {"host_band_gap_eV": 1.01, "stable_charges": [1, -1], "further_charges_may_be_stable": true, "transition_levels": [{"charges": "+1/-1", "above_valence_band_eV": 0.04, "below_conduction_band_eV": 0.98}]}, "ground_state": {"method": "r²SCAN+rVV10", "program": "our DFT code", "energy_above_hull_meV_per_atom": 13, "magnetic_order": "none"}, "notes_on_the_results": {"notes": ["Charges from +1 to −1 were calculated, in a supercell of 48 atoms whose images lie 11.3 Å apart. There, at one mean-value k-point, away from Γ, VASP relaxed ten defect structures with PBEsol, and then, with r²SCAN+rVV10, the best at each charge that the defect held. A relaxation stops, often at its first step in the second functional, once it is predicted to gain under 4 meV more in the first or 8 meV in the second, and that gain is counted. One that runs out of steps may have up to 50 meV left. The size correction (after Kumagai and Oba) uses a static permittivity of 16.8, from our DFT code's perturbation theory with r²SCAN. That functional gives this crystal a direct gap of only 0.40 eV, so the permittivity is a rough one, from a coarse k-mesh that avoids the points of high symmetry.", "VASP then ran DD-RSH-CAM on three of the defect's structures and on the perfect cell, with the atoms held. Those are the states that were stable in r²SCAN or might become so, and the hybrid hasn't tested any other charge. The valence-band top is the perfect cell's highest level, moved by r²SCAN's step from its k-point to the true top, and the gap of 1.0 eV is DD-RSH-CAM's by our DFT code. These values leave out spin–orbit coupling, which narrows the ground state's gap by 0.24 eV. DD-RSH-CAM's share of exact exchange falls from 100% at short range to 9% at long range, which is the inverse of the crystal's electronic permittivity, and is half way between at 0.4 Å.", "As the Fermi level rises through the gap, the defect's charge goes from +1 to −1. (+1/−1) lies 0.04 eV above the valence-band top and 0.98 eV below the conduction-band bottom. It takes more than one electron at once, but there the charge 0 lies 0.01 eV higher by a hydrogen-like estimate, so near that a negative U isn't shown.", "Counting from the valence-band top, the study from r²SCAN+rVV10's energies, in HSE06's gap of 0.8 eV, has (0/−1) shallow, about 0.025 eV from the valence-band top by a hydrogen-like model.", "At a charge of −1, it has 4 Te at 2.70 Å, where Mg had 4 Te at 2.79 Å. At a charge of +1, it has 4 Te at 2.59 to 2.75 Å, where Mg had 4 Te at 2.79 Å, and lies 0.5 Å off the site, and 2 Te atoms have moved 0.9 Å off their sites, and two Te have formed a bond of 2.84 Å.", "In DD-RSH-CAM some of the charge is in a band at a charge of 0, so that state is left out.", "A charge of 0 came out stable in r²SCAN, and here its energy is only an estimate, so the level that skips it may be false.", "The level (+1/−1) lies so near the valence-band top that the charge +1 may not be stable.", "Another form of this crystal is 1 meV per atom lower, so this one may be unstable to a distortion that this supercell can't hold.", "The remaining notes are on the crystal's structure and ground state.", "In r²SCAN+rVV10, a gap as narrow as this crystal's is often half the real one, or less."]}, "run_times": {"this_property": ["Our DFT code, r²SCAN DFPT permittivity and Born charges with their ground state (8 atoms, 128 k-points, further k-points of its own for the field's response): 3.0 min on 4 vCPUs (Intel Xeon Platinum 8488C).", "Our DFT code, RPA@r²SCAN dielectric matrix at one q-point with its ground state (8 atoms, 4 k-points, 1,148 empty bands, 150 eV screening cutoff): 23 s on 16 vCPUs (AMD EPYC).", "Our DFT code, DD-RSH-CAM single point (8 atoms, 54 k-points): 50 s on 16 vCPUs (AMD EPYC).", "Our DFT code, DD-RSH-CAM's screened stand-in single point with band energies (8 atoms, 54 k-points, bands at 1 k-point): 62 s on 16 vCPUs (AMD EPYC).", "Our DFT code, r²SCAN single point, 2 runs (8 atoms): 5 s (32 k-points) and 10 s (128 k-points) on 4 vCPUs (Intel Xeon 6975P-C).", "Our DFT code, r²SCAN single point with band energies, 3 runs (8 atoms, 5×5×5 k-mesh): from 7 s (bands at 4 k-points) to 26 s (bands at 36 k-points) on 4 vCPUs, summing to 45 s.", "Our DFT code, HSE06 single point with band energies (8 atoms, 54 k-points, bands at 1 k-point): 41 s on 16 vCPUs (AMD EPYC).", "Our DFT code, r²SCAN DFPT permittivity and Born charges with their ground state (8 atoms, 32 k-points): 5.0 min on 4 vCPUs (Intel Xeon 6975P-C).", "Our DFT code, r²SCAN DFPT Γ-point phonons with their ground state (8 atoms, 32 k-points): 13 min on 4 vCPUs (Intel Xeon 6975P-C).", "pydefect, finite-size charge corrections, 11 runs: 2 to 3 s each on 4 vCPUs (AMD EPYC), summing to 26 s.", "Its runs, timed or not, include those on the perfect crystal, and the semilocal search for the defect's structures."]}}